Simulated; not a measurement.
{"formula": "Sr2AlSnS5", "space_group": "Cmc2_1", "property": "Bader charges", "method": {"name": "r²SCAN, with Bader's analysis of the density", "program": "our DFT code", "known_error": "In our tests on over 100 crystals, our DFT code's and VASP's mean charges of an element differed by 0.01 e in the median, and by about 0.3 e at most, in perchlorates, where our DFT code's match a calculation with all the electrons."}, "notes": ["Sites are numbered by element in the order of the structure's list, and are given only where an element's atoms differ by 0.05 e or more.", "A Bader charge is not an oxidation state: in a salt it's usually smaller, and in an alloy it also counts how the atoms share the space.", "Our own script averages the atoms' charges, and gives any maximum of the density on a bond between two like atoms of a non-metal or metalloid to those atoms.", "Electrons between the atoms, as in an electride, count as an atom's unless the density has a maximum there.", "The values leave out spin–orbit coupling."], "structure": {"cell": {"a": 3.885, "b": 17.647, "c": 12.522}, "sites": [["Sr", "4a", 0, 0.1105, 0], ["Sr", "4a", 0, 0.1279, 0.3539], ["Al", "4a", 0, 0.4463, 0.2527], ["Sn", "4a", 0, 0.2089, 0.6456], ["S", "4a", 0, 0.0323, 0.6571], ["S", "4a", 0, 0.2846, 0.9997], ["S", "4a", 0, 0.322, 0.3016], ["S", "4a", 0, 0.3502, 0.6737], ["S", "4a", 0, 0.495, 0.9086]], "relaxed_in": "r²SCAN", "starting_structure": "a calculated one from the Alexandria database"}, "values": {"mean_charges_e": {"Sr": 1.55, "Al": 2.34, "Sn": 1.31, "S": -1.35}, "charges_of_unlike_sites_e": {"S1": -1.51, "S2": -1.13, "S3": -1.31, "S4": -1.26, "S5": -1.54}, "mean_basin_volumes_Å3": {"Sr": 18.7, "Al": 5.2, "Sn": 18.7, "S": 30.6}}, "ground_state": {"method": "r²SCAN", "program": "our DFT code", "energy_above_hull_meV_per_atom": 68, "magnetic_order": "none"}, "run_times": {"this_property": ["Our DFT code, r²SCAN single point with Bader charges (18 atoms, 240 k-points): 27 s on 16 vCPUs (AMD EPYC)."]}}